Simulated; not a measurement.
{"formula": "Mg4CdS5", "space_group": "P3m1", "property": "surface energy and band edges", "of": {"face": "(0 1 -1 1)", "terminations": ["Mg, with S at 0.26 Å, Mg at 0.69 Å and S at 0.95 Å beneath it as cut", "Cd, with S at 0.44 Å, Cd at 0.71 Å and S at 1.16 Å beneath it as cut"]}, "method": {"name": "r²SCAN on a slab, with HSE06 for the band edges that are marked so", "program": "dft", "known_error": "We haven't tested such a face's values against measurement."}, "notes": ["The cut isn't flat, but goes round some atoms.", "The slab's two sides differ, so its energy and stress are their means, and any pair of numbers is in the order of the terminations.", "The slab is bare and stoichiometric. A learned potential (PET-OMat) chose its cut and starting positions, from which r²SCAN relaxed it, with its middle held. A reconstruction may have been missed.", "The remaining notes are on the crystal's structure and ground state.", "The gap in r²SCAN is typically 20 to 30% too narrow, by our tests."], "caution": "Some of these results are doubtful; see the notes after them.", "structure": {"cell": {"a": 4.055, "c": 32.621}, "sites": [["Mg", "1a", 0, 0, 0], ["Mg", "1a", 0, 0, 0.1967], ["Mg", "1a", 0, 0, 0.3936], ["Mg", "1a", 0, 0, 0.5905], ["Mg", "1a", 0, 0, 0.7954], ["Mg", "1b", "1/3", "2/3", 0.0983], ["Mg", "1b", "1/3", "2/3", 0.2952], ["Mg", "1b", "1/3", "2/3", 0.4921], ["Cd", "1b", "1/3", "2/3", 0.6916], ["Cd", "1b", "1/3", "2/3", 0.8963], ["S", "1a", 0, 0, 0.1215], ["S", "1a", 0, 0, 0.3184], ["S", "1a", 0, 0, 0.5153], ["S", "1a", 0, 0, 0.72], ["S", "1a", 0, 0, 0.9246], ["S", "1b", "1/3", "2/3", 0.023], ["S", "1b", "1/3", "2/3", 0.2199], ["S", "1b", "1/3", "2/3", 0.4168], ["S", "1b", "1/3", "2/3", 0.6134], ["S", "1b", "1/3", "2/3", 0.8181]], "relaxed_in": "r²SCAN", "starting_structure": "a calculated one from the Alexandria database", "slab": {"atoms": 100, "thickness_A": 17.5, "surface_cell": {"a": 4.05, "b": 32.87, "gamma": 93.5}}}, "values": {"mean_surface_energy_J_per_m2": 0.7, "ionisation_energy_eV": null, "electron_affinity_eV": null, "mean_tensile_surface_stress_averaged_over_directions_N_per_m": -0.2, "outer_atoms_move_out_from_slab_middle_A": [{"Mg": -0.55}, {"Cd": 0.04}]}, "ground_state": {"method": "r²SCAN", "program": "dft", "energy_above_hull_meV_per_atom": 21, "magnetic_order": "none"}, "notes_on_the_results": {"notes": ["Once relaxed, the slab seems to have an electric field inside, which tilts its levels from one face to the other. So its levels are unreliable, and aren't given as values.", "Relaxing forms new Cd–S bonds of 2.64 Å in place of severed ones.", "It moves Cd atoms by up to 1.2 Å, so the values are of a face that has rearranged, and may no longer end as it was cut.", "The slab has a gap of at most 0.2 eV, because its faces have states of their own or charge passes between them. Moments or a larger reconstruction could widen the gap and lower the energy.", "The cut breaks 6.0 Mg–S (2.46 Å) and 2.3 Cd–S (2.52 to 2.55 Å) bonds per nm², for the two new faces together."]}, "run_times": {"this_property": ["The learned potential PET-OMat, first guess at the structure, which DFT may not use (20 atoms): 12 s on 4 vCPUs (AMD EPYC).", "The learned potential PET-OMat, screening and relaxations of candidate slabs, 4 runs (at most 128 atoms): from 89 s (1 face) to 10 min (15 faces) on 16 vCPUs, summing to 18 min.", "r²SCAN single point, 16 runs: from 18 s (60 atoms, 3 k-points, cell with vacuum) to 5.3 min (100 atoms, 28 k-points, cell with vacuum) on 16 vCPUs, summing to 27 min.", "r²SCAN single point, 5 runs (20 atoms): from 25 s (36 k-points) to 51 s (70 k-points) on 4 vCPUs (AMD EPYC), summing to 2.7 min.", "r²SCAN relaxation in a fixed cell, 7 runs (cell with vacuum): from 33 s (60 atoms, 4 k-points, 4 steps) to 3.5 min (100 atoms, 18 k-points, 3 steps) on 16 vCPUs (AMD EPYC), summing to 13 min.", "r²SCAN single point with band energies, 3 runs (cell with vacuum): from 3.0 min (100 atoms, 5 k-points, bands at 15 k-points) to 8.4 min (180 atoms, 3 k-points, bands at 11 k-points) on 16 vCPUs (AMD EPYC), summing to 18 min.", "r²SCAN single point with band energies, 2 runs (20 atoms, bands at 1 k-point): 14 s (25 k-points) and 15 s (36 k-points) on 4 vCPUs (AMD EPYC).", "HSE06 single point with band energies (20 atoms, 36 k-points, bands at 1 k-point): 39 s on 16 vCPUs (AMD EPYC).", "HSE06 single point, 3 runs (cell with vacuum): from 2.4 min (60 atoms, 3 k-points) to 5.6 min (120 atoms, 2 k-points) on 16 vCPUs (AMD EPYC), summing to 13 min.", "Together these used 24 vCPU-hours.", "These runs were for 4 cuts of its faces together."]}}